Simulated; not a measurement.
{"formula": "Fe3W(PO4)6", "space_group": "R3", "property": "magnetic moments under pressure", "method": {"name": "r²SCAN+U (U = 2.5 eV on Fe and 3 eV on W), from cells of slightly less and more volume with the shape and atoms relaxed, at 0 K", "program": "dft", "known_error": "In our tests of r²SCAN on three strongly magnetic metals, the net moment's fall with pressure was within 12% of the measured one in two of them, but three times too small in YFe₂, and in 29 crystals whose d ln m/d ln V was 1 or more, another meta-GGA found no magnetic order in half, and typically differed by a factor of two in the rest."}, "notes": ["The values leave out spin–orbit coupling.", "The remaining notes are on the crystal's structure and ground state.", "r²SCAN+U can choose the wrong magnetic order, or give one to a crystal that really has none."], "caution": "The crystal's structure or ground state is in some doubt; see the notes after the results.", "values": {"log_moment_slope_with_log_volume": 0.35, "hydrostatic_bulk_modulus_GPa": 43.7}, "structure": {"cell": {"a": 8.485, "c": 21.909}, "sites": [["Fe", "3a", 0, 0, 0], ["Fe", "3a", 0, 0, 0.2186], ["Fe", "3a", 0, 0, 0.5057], ["W", "3a", 0, 0, 0.7196], ["P", "9b", 0.0031, 0.2845, 0.1115], ["P", "9b", -0.0013, 0.7152, 0.6084], ["O", "9b", -0.0077, 0.1788, 0.7686], ["O", "9b", 0.0681, 0.8525, 0.5562], ["O", "9b", 0.0058, 0.1916, 0.0529], ["O", "9b", 0.0862, 0.8605, 0.2674], ["O", "9b", 0.1864, 0.4537, 0.1202], ["O", "9b", 0.1513, 0.6656, 0.335], ["O", "9b", 0.1793, 0.4507, 0.8317], ["O", "9b", 0.1333, 0.6487, 0.6157]], "relaxed_in": "r²SCAN+U (U = 2.5 eV on Fe and 3 eV on W)", "starting_structure": "a calculated one from the Materials Project"}, "ground_state": {"method": "r²SCAN+U", "program": "dft", "energy_above_hull_meV_per_atom": 83, "magnetic_order": "ferrimagnetic"}, "notes_on_the_results": {"notes": ["With 2% less and more volume (steps of 0.02 in ln V), and the shape and atoms relaxed, in the same magnetic order, the pressure changes by +0.89 and −0.85 GPa, which is a bulk modulus of 43.7 GPa. Each 1% of volume changes a by 0.32% and c by 0.36%.", "The integral of the spin density's size, which is 0.50 μB per atom, changes by −0.76% when squeezed and by +0.66% when stretched, so d ln m/d ln V is 0.35. The net moment doesn't change.", "The remaining notes are on the crystal's structure and ground state.", "The Fe ions lie on a symmetry axis and, by a rough count from the net moment, may have their d level partly filled, and no run started from a Jahn–Teller distortion that alternates from ion to ion. So r²SCAN+U could have missed a gap that needs such a distortion, or an order of the orbitals or charges.", "The ground state's Fermi level lies about 0.4 eV below a gap of about 2.2 eV, with 3 holes between them for every 34 atoms.", "The crystal comes out as a metal with its U, which suits insulators: a U favours moments, and an order of charges or orbitals that would open a gap can be missed."]}, "run_times": {"this_property": ["r²SCAN+U relaxation in a fixed cell, 5 runs (34 atoms, 6×6×6 k-mesh, spin-polarised): from 82 s (2 steps) to 7.8 min (9 steps) on 16 vCPUs, summing to 21 min."]}}